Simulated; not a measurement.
{"formula": "ScZr2InC", "space_group": "P4/mmm", "property": "relaxed structure and formation energy", "method": {"name": "r²SCAN", "program": "dft", "known_error": "On alloys and other crystals with few anions or none in our tests, it missed measured formation enthalpies by 0.05 eV per atom and volumes by 1.5% on average. Its competing phases and elements may have used any of our builds. Put on one zero, their energies agreed within 0.13 meV per atom in nine of ten, but about one magnetic run in fifty ended in another state."}, "notes": ["A learned potential took the relaxation's first steps, and DFT finished it. No distortion of lower symmetry was looked for, except any that an order of spins or orbitals brings, so the crystal may be unstable against one.", "The hull is built from a list of measured and predicted phases of these elements, in the same method. Most of those were relaxed by a learned potential and then loosely by DFT, which in a few left the potential's cell as it was.", "In our tests the cohesive energies of 22 transition metals missed by 0.4 eV per atom on average, and a compound carries its elements' errors in proportion.", "The states at the Fermi level are averaged over about 0.1 eV.", "Our list of phases has no other structure of this formula, so none was compared."], "structure": {"cell": {"a": 4.57, "c": 4.524}, "sites": [["Sc", "1a", 0, 0, 0], ["Zr", "2e", 0, 0.5, 0.5], ["In", "1c", 0.5, 0.5, 0], ["C", "1b", 0, 0, 0.5]], "relaxed_in": "r²SCAN", "before_relaxation": {"source": "a calculated one from the Alexandria database", "space_group": "P4/mmm", "cell": {"a": 4.59, "c": 4.536}, "sites": [["Sc", "1a", 0, 0, 0], ["Zr", "2e", 0, 0.5, 0.5], ["In", "1c", 0.5, 0.5, 0], ["C", "1b", 0, 0, 0.5]]}}, "values": {"formation_energy_eV_per_atom": -0.705, "energy_above_hull_meV_per_atom": 20, "cohesive_energy_eV_per_atom": 5.79, "band_gap_eV": 0.0, "states_at_fermi_level_per_eV_per_atom": 0.46, "unenhanced_sommerfeld_coefficient_mJ_per_K2_per_mol_of_atoms": 1.08, "density_g_per_cm3": 6.22, "volume_Å3_per_atom": 18.9, "magnetic_order": "none", "dimensions_of_bonding": 3, "is_polar": false, "nearest_neighbours_Å": {"Sc–C": 2.26, "Zr–C": 2.29, "Zr–In": 3.22}, "neighbours": {"Sc": "2 C at 2.26 Å (180° apart), 8 Zr at 3.22 Å and 4 In at 3.23 Å", "Zr": "2 C at 2.29 Å (180° apart), 4 Sc at 3.22 Å, 4 In at 3.22 Å and 4 Zr at 3.23 Å", "In": "8 Zr at 3.22 Å and 4 Sc at 3.23 Å [cuboctahedron]", "C": "2 Sc at 2.26 Å and 4 Zr at 2.29 Å [CSc₂Zr₄ octahedron]"}, "lowest_mixture_of_other_formulas": [{"formula": "Zr3InC", "space_group": "Cmcm", "share_of_atoms": 0.667, "formation_energy_eV_per_atom": -0.683, "structure_is_from": "Alexandria"}, {"formula": "Sc3InC", "space_group": "Pm-3m", "share_of_atoms": 0.333, "formation_energy_eV_per_atom": -0.812, "structure_is_from": "the Materials Project"}], "energy_above_that_mixture_meV_per_atom": 20}, "notes_on_the_results": {"notes": ["The formation energy is relative to hcp Sc (ferromagnetic in r²SCAN, unlike the real metal; the moments lower that metal by about 40 meV per Sc atom), ω-Zr (lower in r²SCAN than its usual form), tetragonal In and graphite.", "No lower state came from starting with parallel or opposed spins."]}, "run_times": {"relaxation_and_ground_state": ["The learned potential PET-MAD, first guess at the structure, which DFT may not use (5 atoms): 21 s on 4 vCPUs (AMD EPYC).", "r²SCAN single point, 13 runs: from 5 s (5 atoms, 384 k-points, light settings) to 16 s (10 atoms, 192 k-points, spin-polarised, light settings) on 4 vCPUs (AMD EPYC), summing to 2.0 min.", "r²SCAN relaxation (5 atoms, 392 k-points, 5 steps): 9 s on 4 vCPUs (AMD EPYC).", "r²SCAN single point with band energies (5 atoms, 432 k-points, bands at 201 k-points): 13 s on 4 vCPUs (AMD EPYC).", "Together these used 11 vCPU-minutes."]}}